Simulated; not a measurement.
{"formula": "V13Mo3", "space_group": "Amm2", "property": "relaxed structure and formation energy", "method": {"name": "r²SCAN", "program": "dft", "known_error": "On magnetic metals in our tests, it missed measured formation enthalpies by 0.08 eV per atom and volumes by 2% on average. Its competing phases and elements may have used any of our builds. Put on one zero, their energies agreed within 0.13 meV per atom in nine of ten, but about one magnetic run in fifty ended in another state."}, "notes": ["A learned potential took the relaxation's first steps, and DFT finished it. No distortion of lower symmetry was looked for, except any that an order of spins or orbitals brings, so the crystal may be unstable against one.", "The hull is built from a list of measured and predicted phases of these elements, in the same method. Most of those were relaxed by a learned potential and then loosely by DFT, which in a few left the potential's cell as it was.", "In our tests the cohesive energies of 22 transition metals missed by 0.4 eV per atom on average, and a compound carries its elements' errors in proportion.", "The states at the Fermi level are averaged over about 0.1 eV.", "A label such as V1 counts that element's sites, in the structure's order.", "The formation energy is relative to bcc V and bcc Mo."], "caution": "Some of these results are doubtful; see the notes after them.", "structure": {"cell": {"a": 8.579, "b": 6.048, "c": 8.486}, "sites": [["V", "2a", 0, 0, 0.0014], ["V", "2a", 0, 0, 0.4871], ["V", "2b", 0.5, 0, 0], ["V", "4c", 0.2465, 0, 0.2401], ["V", "4d", 0, 0.2513, 0.2442], ["V", "4e", 0.5, 0.2518, 0.2424], ["V", "8f", 0.2494, 0.2511, 0.994], ["Mo", "2b", 0.5, 0, 0.4889], ["Mo", "4c", 0.2469, 0, 0.7459]], "relaxed_in": "r²SCAN", "before_relaxation": {"source": "a guess, made by putting other elements into another crystal's structure, and relaxing or resizing it with learned potentials", "space_group": "Amm2", "cell": {"a": 8.465, "b": 6.038, "c": 8.553}, "sites": [["V", "2a", 0, 0, 0], ["V", "2a", 0, 0, 0.4888], ["V", "2b", 0.5, 0, 0.0003], ["V", "4c", 0.2467, 0, 0.2415], ["V", "4d", 0, 0.249, 0.2443], ["V", "4e", 0.5, 0.2495, 0.2445], ["V", "8f", 0.2485, 0.2498, 0.9945], ["Mo", "2b", 0.5, 0, 0.4907], ["Mo", "4c", 0.2475, 0, 0.7464]]}}, "values": {"formation_energy_eV_per_atom": -0.06, "energy_above_hull_meV_per_atom": 9, "cohesive_energy_eV_per_atom": 4.91, "band_gap_eV": 0.0, "states_at_fermi_level_per_eV_per_atom": 1.22, "unenhanced_sommerfeld_coefficient_mJ_per_K2_per_mol_of_atoms": 2.88, "density_g_per_cm3": 7.17, "volume_Å3_per_atom": 13.76, "magnetic_order": "antiferromagnetic", "kind_of_order_is_decided_in_this_method": true, "net_moment_μB_per_formula_unit": 0.0, "dimensions_of_bonding": 3, "is_polar": true, "nearest_neighbours_Å": {"V–V": 2.56, "V–Mo": 2.59}, "neighbours": {"V1": "12 V at 2.56 to 3.03 Å and 2 Mo at 3.03 Å", "V2": "12 V (8 at 2.56 to 2.65 and 4 at 2.98 to 3.03 Å) and 2 Mo at 3.05 Å", "V3": "10 V (8 at 2.56 to 2.65 and 2 at 2.98 Å) and 4 Mo (2 at 3.03 and 2 at 3.06 Å)", "V4": "11 V at 2.58 to 2.98 Å and 3 Mo (2 at 3.02 and 1 at 3.03 Å)", "V5": "12 V (6 at 2.56 to 2.65 and 6 at 3.01 to 3.04 Å) and 2 Mo at 2.60 Å", "V6": "10 V (4 at 2.56 to 2.66 and 6 at 3.00 to 3.05 Å) and 4 Mo (1 at 2.59, 1 at 2.62 and 2 at 2.64 Å)", "V7": "11 V (5 at 2.58 to 2.63 and 6 at 3.01 to 3.04 Å) and 3 Mo (1 at 2.60, 1 at 2.61 and 1 at 2.62 Å)", "Mo1": "12 V (2 at 2.59, 6 at 2.62 and 4 at 3.03 Å) and 2 Mo at 3.08 Å", "Mo2": "13 V (8 at 2.60 to 2.64 and 5 at 3.02 to 3.06 Å) and 1 Mo at 3.08 Å"}, "lowest_mixture_of_other_formulas": [{"formula": "V14Mo", "space_group": "P-1", "share_of_atoms": 0.637, "formation_energy_eV_per_atom": -0.04, "structure_is_from": "our own calculations"}, {"formula": "V3Mo2", "space_group": "R-3m", "share_of_atoms": 0.362, "formation_energy_eV_per_atom": -0.121, "structure_is_by_analogy": true}], "energy_above_that_mixture_meV_per_atom": 9}, "notes_on_the_results": {"notes": ["An estimate puts this formula's other structure higher. It rests on a stored DFT result in the DFT code's r²SCAN+rVV10, shifted by a fit to the scale of the DFT code's r²SCAN. Only the shift depends on a structure that a learned potential relaxed.", "The relaxed crystal is itself among the listed phases, one built by analogy with a form of V₁₃Ga₃.", "DFT often gives a metal weak moments that the real one lacks, so this one's may not be real."]}, "run_times": {"relaxation_and_ground_state": ["The learned potential PET-OMat, first guess at the structure, which DFT may not use (16 atoms): 11 s on 4 vCPUs (Intel Xeon).", "r²SCAN single point, 2 runs (16 atoms): 22 s (144 k-points, light settings) and 45 s (48 k-points, spin-polarised) on 4 vCPUs (Intel Xeon).", "r²SCAN single point, 50 runs (spin-polarised): from 12 s (16 atoms, 144 k-points, light settings) to 2.1 min (32 atoms, 72 k-points, light settings) on 16 vCPUs, summing to 40 min.", "r²SCAN relaxation, 2 runs (spin-polarised): 46 s (16 atoms, 180 k-points, 5 steps) and 78 s (32 atoms, 90 k-points, 6 steps) on 16 vCPUs (AMD EPYC).", "r²SCAN single point with band energies (32 atoms, 192 k-points, bands at 116 k-points, spin-polarised): 3.7 min on 16 vCPUs (AMD EPYC).", "Together these used 12 vCPU-hours."]}}